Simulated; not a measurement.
{"formula": "CaMg(AsO4)F", "space_group": "C2/c", "property": "point defect", "of": {"defect": "N on O's site", "site": ["O", "8f", 0.1133, 0.2152, 0.6203]}, "method": {"name": "r²SCAN supercell at one k-point, searched from several starting structures in PBEsol, corrected for its size, and set against HSE06's band edges", "program": "VASP 6.6.1, with our DFT code for the band edges and the permittivity, and pydefect 0.10.1 for the correction", "known_error": "Twenty-four acceptors' levels were 0.26 eV from measured ones on average, and mostly too deep; formation energies were 0.5 eV off for Schottky and Frenkel pairs, nearly all in halides, and a like calculation of neutral oxygen vacancies was 0.8 eV off."}, "notes": ["The remaining notes are on the crystal's structure and ground state.", "The gap in r²SCAN is typically 20 to 30% too narrow, by our tests."], "caution": "Some of these results are doubtful; see the notes after them.", "values": {"host_band_gap_eV": 6.32, "stable_charges": null, "transition_levels": [{"charges": "+3/+2", "above_valence_band_eV": null, "below_conduction_band_eV": null}, {"charges": "+2/+1", "above_valence_band_eV": null, "below_conduction_band_eV": null}, {"charges": "+1/0", "above_valence_band_eV": null, "below_conduction_band_eV": null}, {"charges": "0/-1", "above_valence_band_eV": 2.93, "below_conduction_band_eV": 3.39}], "formation_energy_with_fermi_level_at_valence_band_top_eV": {"+3": null, "+2": -0.08, "+1": null, "0": 3.59, "-1": 6.51}, "formation_energy_with_fermi_level_in_mid_gap_eV": 3.35, "growth_for_these_energies": {"favours_the_defect": "most", "chemical_potentials_from_elements_at_0_K_eV": {"N": -1.03, "O": -2.44}, "in_equilibrium_with": ["elemental As", "N₂ gas at 1000 K and 1 bar", "solid CaF₂ from the Materials Project", "solid Ca₅(AsO₄)₃F from the Materials Project", "solid MgO from the Materials Project"]}, "unpaired_electrons": {"+3": null, "+2": 1, "+1": 0, "0": 1, "-1": 0}, "capture_of_a_carrier": {"charge_before": 0, "captures": "electron", "zero_phonon_line_eV": 3.39, "relaxation_energy_eV": null, "mean_phonon_energy_meV": null, "huang_rhys_factor": null, "classical_barrier_to_nonradiative_capture_eV": null, "emission_peak_if_radiative_eV": null, "emission_width_at_300_K_eV": null}}, "structure": {"cell": {"a": 6.698, "b": 8.944, "c": 7.066, "beta": 113.42}, "sites": [["Ca", "4e", 0, 0.3322, 0.25], ["Mg", "4a", 0, 0, 0], ["As", "4e", 0, 0.6787, 0.25], ["O", "8f", 0.1133, 0.2152, 0.6203], ["O", "8f", 0.179, 0.438, 0.9231], ["F", "4e", 0, 0.0818, 0.25]], "relaxed_in": "r²SCAN", "starting_structure": "a calculated one from the Materials Project"}, "ground_state": {"method": "r²SCAN", "program": "our DFT code", "energy_above_hull_meV_per_atom": 0, "magnetic_order": "none"}, "notes_on_the_results": {"notes": ["Charges from +3 to −1 were calculated, in a supercell of 80 atoms whose images lie 10.0 Å apart. There, at one mean-value k-point, away from Γ, VASP relaxed 19 defect structures with PBEsol, and then, with r²SCAN, the best at each charge that the defect held. A relaxation stops, often at its first step in the second functional, once it is predicted to gain under 4 meV more in the first or 8 meV in the second, and that gain is counted. One that runs out of steps may have up to 50 meV left. The size correction (after Kumagai and Oba) uses a static permittivity of 7.9 to 15.1 by axis. Of two sites it is on the one that is lowest at a charge of −1, by 0.01 eV in PBEsol. Its other charges were started only there, and on another site its levels may differ.", "Aligned by the mean electrostatic potential, HSE06's valence-band top lies 0.83 eV below r²SCAN's, and its conduction-band bottom 0.39 eV above r²SCAN's, whose gap is 5.10 eV with the supercell's settings. Unless it is said below, a deep level stays put while those edges move, so its depth changes by that edge's shift.", "At a charge of −1, it has 1 As at 1.69 Å, 1 Mg at 2.07 Å and 2 Ca at 2.33 to 2.40 Å, where O had 1 As at 1.69 Å, 1 Mg at 2.12 Å and 1 Ca at 2.42 Å. At a charge of 0, with one unpaired electron and 81% of the atoms' spin on one N, it has 1 As at 1.75 Å, 1 Mg at 2.13 Å and 1 Ca at 2.40 Å, where O had 1 As at 1.69 Å, 1 Mg at 2.12 Å and 1 Ca at 2.42 Å. At a charge of +2, with one unpaired electron and 92% of the atoms' spin on one N and one O, it has 1 O at 1.33 Å, 1 As at 1.86 Å, 1 Mg at 2.28 Å and 1 Ca at 2.42 Å, where O had 1 As at 1.69 Å, 1 Mg at 2.12 Å and 1 Ca at 2.42 Å, and lies 0.8 Å off the site, and one O atom has moved 1.2 Å towards the defect's site. At a charge of +3, it has 1 O at 1.22 Å and 1 Ca at 2.45 Å, where O had 1 As at 1.69 Å, 1 Mg at 2.12 Å and 1 Ca at 2.42 Å (of which 1 Mg is now 2.66 Å away and 1 As is now 1.96 Å away), and lies 0.9 Å off the site, and one O atom has moved 1.3 Å towards the defect's site.", "At a charge of +1 it or the atoms near it can rearrange, but the best such structure that was found misses being stable by 0.18 eV where it comes nearest: it has 1 O at 1.51 Å, 1 As at 1.83 Å and 1 Ca at 2.39 Å, where O had 1 As at 1.69 Å, 1 Mg at 2.12 Å and 1 Ca at 2.42 Å (of which 1 Mg is now 2.42 Å away), and lies 1.1 Å off the site.", "At a charge of 0 the defect can capture an electron from the conduction-band bottom, which frees 3.39 eV. The energy that the atoms then give to phonons is too sensitive to the small forces that were left on the initial structure, so it isn't given, and nor is what follows from it. Any error in HSE06's gap passes into these energies. The electron is taken from its band's edge, though by this method it first traps itself in this crystal, by 0.97 eV, which would lower the zero-phonon line by as much.", "Where this defect's charge is +3 or +2, an atom has left its site, or a carrier lies some way off, so the defect has no clear centre. The size correction's point charge is then put at whichever of several places, among the defect's parts, makes the correction largest. One point charge describes so extended a defect only roughly, so those energies and their levels are less sure.", "The closed shell at a charge of +1 came out unstable beside a stable open one, from whose structure it wasn't started. So a lower form or spin of it may have been missed, and its energy and levels aren't settled.", "These numbers aren't settled, and are only for information. With the Fermi level at the valence-band top, the formation energy came out at 1.94 eV at a charge of +1. Counted from the valence-band top, the runs put the level (+2/0) at 1.83 eV.", "F₂, N₂ and O₂ are taken as no richer than at 1000 K and 1 bar, and all else is at 0 K. With the Fermi level near enough to the valence-band top its energy may be below zero, and if so it would form until it had pushed the Fermi level back.", "The size correction reaches 1.6 eV, so the energy at a charge of +3 is less sure. By this method, the last hole at a charge of +3 is bound hardly more deeply, if at all, than one that traps itself in the perfect crystal, which gains 1.13 eV with its self-interaction avoided. So it may belong or pass to the host, and that charge may not be stable. No charge more positive than +3 was calculated, though it may reach one, so a level may be missing, and the formation energy too high. Only the nearest neighbours are listed, so longer bonds may be left out. HSE06 often makes so wide a gap too narrow, by a few tenths of an eV or, in the widest, by over 2 eV, so levels may lie further from one edge or both than is given, and one just inside the true gap may be missed. The edges' error also passes into the formation energies of charged states, and of those with a shallow or localised carrier.", "At one or more charges, the potentials at the distant atoms, on which the correction for the supercell's size is aligned, disagree among themselves. So that correction is unusually uncertain there, and the values that it's likeliest to spoil aren't given.", "With two or more holes, this defect may have a lower structure than the search found, since the atoms around it can then bond or move in more ways than were tried. So the values that this is likeliest to change aren't given, and the others are for the structures that were found.", "The remaining notes are on the crystal's structure and ground state.", "The crystal's relaxation began in space group Cc with 16 atoms in the primitive cell, and ended within 0.03 Å of the higher symmetry of space group C2/c."]}, "run_times": {"this_property": ["Our DFT code, r²SCAN single point (16 atoms, 48 k-points): 9 s on 4 vCPUs (AMD EPYC).", "Our DFT code, HSE06 single point (16 atoms, 30 k-points): 26 s on 16 vCPUs (AMD EPYC).", "Our DFT code, r²SCAN single point with band energies (16 atoms, 120 k-points, bands at 4 k-points): 17 s on 4 vCPUs (AMD EPYC).", "Our DFT code, r²SCAN DFPT Γ-point phonons, permittivity and Born charges with their ground state (16 atoms, 48 k-points, further k-points of its own for the field's response): 34 s on 16 vCPUs (AMD EPYC).", "pydefect, finite-size charge corrections, 23 runs: 2 to 3 s each on 4 vCPUs (AMD EPYC), summing to 49 s.", "Its runs, timed or not, include those on the perfect crystal, and any on an element, but not those behind its hull of competing phases."]}}